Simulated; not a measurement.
{"formula": "InO", "space_group": "I4/mmm", "property": "pair of antisites", "of": {"defect": "In and O on each other's sites", "ends_as": "another defect, in which an exchanged atom lies far from the site that it was given", "charge": 0}, "method": {"name": "r²SCAN supercell, relaxed in a fixed cell", "program": "dft", "known_error": "It wasn't checked against measurement; in our tests larger cells changed it by up to 0.52 eV, and may change it by more where the two atoms aren't neighbours or leave their sites."}, "notes": ["Two nearby atoms of unlike elements, from among In and O, were exchanged in a supercell of 64 atoms that repeats every 11.1 Å, and all atoms were relaxed in the fixed cell.", "Only the neutral defect was calculated, though in a crystal with a gap a charged one may cost less.", "The remaining notes are on the crystal's structure and ground state.", "The gap of an oxide of Zn, Cd, In or tetravalent Sn in r²SCAN is often half the real one."], "caution": "Some of these results are doubtful; see the notes after them.", "structure": {"cell": {"a": 3.914, "c": 9.507}, "sites": [["In", "4e", 0, 0, 0.1458], ["O", "4d", 0, 0.5, 0.25]], "relaxed_in": "r²SCAN", "starting_structure": "a calculated one from the Alexandria database"}, "values": {"energy_to_exchange_two_nearby_atoms_eV": 6.96}, "ground_state": {"method": "r²SCAN", "program": "dft", "energy_above_hull_meV_per_atom": 0, "magnetic_order": "none"}, "notes_on_the_results": {"notes": ["The cheapest pair that stays exchanged is In–O (4.49 Å), whose exchange takes 6.96 eV.", "The exchanged O ends 1.8 Å and the exchanged In ends 1.3 Å from the site that it was given, so the energy is that of what the swap turns into, and not of a plain pair of antisites. The distances that shorten by 0.4 Å or more, to under 3.6 Å, are 3 In–O from 2.77 to 2.06 Å, 1 In–O from 4.49 to 2.09 Å, 2 In–O from 3.91 to 2.20 Å, 1 In–In from 3.91 to 3.37 Å, 1 In–In from 4.49 to 3.43 Å, 2 In–In from 3.91 to 3.49 Å and 17 more, which may include new bonds. In all, 8 O and 6 In move by 0.6 to 1.8 Å.", "The crystal's gap in r²SCAN is 1.07 eV, and the swap leaves no level deep in it, and no free electrons or holes.", "A learned potential (PET-OMat) gave DFT its first guess, and looked for other minima only for other pairs. In–O (2.19 Å) and In–O (4.24 Å) don't count, since on relaxing one of the two atoms goes back to its own site, or to another site of its element, or a like atom takes the site that it left. But the exchange of In–O (2.19 Å) then leaves another defect, with an atom of O 2.5 Å from the nearest O site. That takes only about 2.6 eV, on the relaxation's k-points and with no further check, so the crystal may disorder more easily than its swap suggests. The relaxation kept any symmetry that the pair has, which may be all that stops its atoms from going back."]}, "run_times": {"this_property": ["The learned potential PET-OMat, relaxations of a supercell with an antisite pair, 2 runs (64 atoms): 22 s (1 defect position) and 2.1 min (2 defect positions) on 16 vCPUs.", "r²SCAN relaxation in a fixed cell, 4 runs (64 atoms, 9 k-points): from 25 s (6 steps) to 98 s (20 steps) on 16 vCPUs (AMD EPYC), summing to 4.2 min.", "r²SCAN single point, 7 runs (64 atoms): from 28 s to 42 s (both of those: 9 k-points, spin-polarised) on 16 vCPUs (AMD EPYC), summing to 4.0 min.", "r²SCAN single point, 2 runs (4 atoms): 4 s (256 k-points) and 4 s (144 k-points) on 4 vCPUs (AMD EPYC).", "Together these used 2.8 vCPU-hours.", "Its runs, timed or not, include those on the perfect crystal."]}}